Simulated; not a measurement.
{"formula": "Ba2CrF6", "space_group": "P2_1/c", "property": "electric field gradients and quadrupole couplings", "method": {"name": "r²SCAN+U (U = 1 eV on Cr)", "program": "dft", "known_error": "In our tests on 74 crystals, none a known magnet or with a U, 83 quadrupole couplings lay typically 10% from the measured ones, but small ones can be far off, and in four salts with nearly degenerate d orbitals Fe's Mössbauer splittings were mostly 1.6 to 3 times too large."}, "notes": ["The gradients are for atoms at rest. Vzz is the tensor's principal value of largest size. A coupling is the size of eQVzz/h, for the isotope's tabulated quadrupole moment Q (Stone, IAEA, INDC(NDS)-0833, 2021). A site's number counts its element's sites in the structure's order.", "The gradients are those of the magnetic state, whose order, uneven filling of the orbitals or slight distortion can give a site a gradient or an asymmetry that the structure's symmetry forbids. Where it makes a site's atoms differ, the largest is given. An NQR line leaves out the hyperfine field of that order, which would split it.", "The remaining notes are on the crystal's structure and ground state.", "In our tests on five chlorides and bromides, the gap in r²SCAN with a U was up to 1.5 eV too narrow. We have tested no fluoride, whose gap may be several eV too narrow.", "r²SCAN+U can choose the wrong magnetic order, or give one to a crystal that really has none."], "caution": "The crystal's structure or ground state is in some doubt; see the notes after the results.", "values": {"sites": {"Ba": {"Vzz_1e21_V_per_m2": 7.4, "asymmetry": 0.43, "Vzz_axis": "at 68° to its shortest bond (to F)", "isotope": "137Ba", "quadrupole_coupling_size_MHz": 42.2, "highest_NQR_line_MHz": 21.8}, "Cr": {"Vzz_1e21_V_per_m2": -3.43, "asymmetry": 0.25, "isotope": "53Cr", "quadrupole_coupling_size_MHz": 12.4, "highest_NQR_line_MHz": 6.28}, "F1": {"Vzz_1e21_V_per_m2": 4.24, "asymmetry": 0.16}, "F2": {"Vzz_1e21_V_per_m2": -2.31, "asymmetry": 0.59}, "F3": {"Vzz_1e21_V_per_m2": 4.45, "asymmetry": 0.24}}}, "structure": {"cell": {"a": 5.332, "b": 7.356, "c": 9.362, "beta": 120.93}, "sites": [["Ba", "4e", 0.2878, 0.1127, 0.7284], ["Cr", "2a", 0, 0, 0], ["F", "4e", 0.1493, 0.0306, 0.239], ["F", "4e", 0.2033, 0.6952, 0.0675], ["F", "4e", 0.352, 0.133, 0.0378]], "relaxed_in": "r²SCAN+U (U = 1 eV on Cr)", "starting_structure": "a calculated one from the Alexandria database"}, "ground_state": {"method": "r²SCAN+U", "program": "dft", "energy_above_hull_meV_per_atom": 83, "magnetic_order": "antiferromagnetic", "kind_of_order_is_decided_in_this_method": false}, "notes_on_the_results": {"notes": ["The remaining notes are on the crystal's structure and ground state.", "Another structure of this formula, one from the Materials Project in space group Cmce, lies 49 meV per atom below the crystal.", "The lowest calculated mixture of competing phases rests on the fitted energy of Cr, with which that metal's compounds are usually off by 0.1 eV for each of its atoms, and seldom by over 0.3. Alloys and other metal-rich compounds of Cr are left out in r²SCAN+U, and one of them might lower the mixture.", "The magnetic order is undecided, since the lowest states are too close to rank with confidence.", "The gap depends on the order: in r²SCAN+U and on the same k-points, another state, with a net moment of 4.0 μB per formula unit, has a gap that is 0.06 eV narrower.", "The electrons with a U may settle in several states, and this is the lowest that a search found in this cell."]}, "run_times": {"this_property": ["r²SCAN+U single point with electric field gradients (36 atoms, 64 k-points, spin-polarised): 47 s on 16 vCPUs (AMD EPYC)."]}}